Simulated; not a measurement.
{"formula": "LuMoO4", "space_group": "C2/c", "property": "barrier to an ion's migration", "of": {"ion": "Lu", "charge": 3, "mechanism": "vacancy", "path": "the easiest that leads in all three directions"}, "method": {"name": "r²SCAN+U (U = 2.7 eV on Mo) in a supercell, on paths from nudged elastic bands in the learned potential PET-OMat", "program": "The DFT code, with UPET 0.3.1 and ASE 3.30 for the paths", "known_error": ""}, "notes": ["The barrier is the least energy, above the lowest form of one isolated vacancy, at which the hops that were found join into one network in three directions. The energy to make the vacancy, its binding to other defects, and zero-point motion are left out.", "The potential's own figures and the size corrections come from structures that the learned potential PET-OMat relaxed and DFT didn't. The potential was trained on PBE, and has no notion of charge.", "Each energy has its own size correction, for the strain between the defect and its periodic copies, which the potential finds in a cell of 192 atoms. By a sum over point charges, the charge's interaction with its copies makes the barrier too high by about 1.3 eV divided by the static permittivity, which wasn't calculated.", "The search follows a limited number of forms and hops, and can miss a lower path.", "Fixed settings of the search for hops, unless a run says otherwise: BFGS relaxes the defect's forms to 0.015 eV/Å or for 150 steps, whichever comes first. Each hop is first relaxed halfway along, in up to 5 of the roomiest ways past the atoms in between. Only hops that may bear on a barrier, and a few more, get a band, by one of those ways. Another way gets one only if its middle lies below that band's top, so a lower way can be missed. A band starts with 5 to 9 images between its ends, and has springs of 1 eV/Å² and the improved tangent. FIRE moves it to 0.3 eV/Å or for 25 steps, and then, with its top image climbing and looser limits for the others, to 0.04 eV/Å or for 80 steps. A band that passes a resting place is split there. A top image that hasn't settled is then moved on its own, by BFGS. A hop is given up if its ends relax to other places, if over 0.12 eV/Å is left on its top image, or if an atom jumps over 2.2 Å between images. In a larger cell BFGS relaxes each form and saddle to 0.01 eV/Å or for 110 steps, with a saddle kept from moving along its unstable mode, or along its band if none is found. It counts as lost there if its fastest atom's distance to one of its 4 nearest neighbours changes by over 0.3 Å. Any band still running 120 minutes into the search is stopped, and so is any relaxation at 180 minutes.", "Fixed settings of the denser bands in PET-OMat: up to 12 hops that still have no saddle, and may decide the easiest path or the barrier that was asked for, get such bands from two starts, and keep the lower. Those have 7 to 35 images between their ends, whatever number the run has set, and springs of 5 eV/Å². FIRE moves them whole for up to 250 steps, and only then do their top images climb, by BFGS. They are given up 220 minutes into the search, and in this potential the search's other two limits on time are 180 minutes longer than usual.", "Fixed settings of DFT's correction of a hop: it takes up to 10 quasi-Newton steps, which start from the potential's force constants and move no atom over 0.2 Å. They end once the next is predicted to change the energy by under 0.02 eV, or 0.06 after the last that is allowed, and that change is added. A saddle whose first forces reach 0.15 eV/Å (rms) is also tested by a step off it, if any step is left.", "The remaining notes are on the crystal's structure and ground state.", "The gap in r²SCAN+U may be too narrow, but a U on Mo or W can also open a gap in a crystal that is really a metal.", "r²SCAN+U can choose the wrong magnetic order, or give one to a crystal that really has none.", "A U can give moments to a compound with one d electron that really has none, as it does the metal SrVO₃, and VO₂, whose ions really pair."], "caution": "Some of these results are doubtful; see the notes after them.", "structure": {"cell": {"a": 6.89, "b": 10.843, "c": 5.028, "beta": 131.41}, "sites": [["Lu", "4e", 0, 0.1317, 0.25], ["Mo", "4e", 0, 0.6018, 0.25], ["O", "8f", 0.1508, 0.2924, 0.6428], ["O", "8f", 0.2458, 0.4664, 0.2129]], "relaxed_in": "r²SCAN+U (U = 2.7 eV on Mo)", "starting_structure": "a calculated one from the Alexandria database"}, "values": {"barrier_in_all_three_directions_eV": 4.26, "hops_calculated_in_DFT": [{"between": "two Lu sites", "length_Å": 3.65, "direction": "along ⟨212⟩", "saddle_above_the_lowest_form_eV": 3.22}, {"between": "two Lu sites", "length_Å": 3.8, "direction": "along ⟨012⟩", "saddle_above_the_lowest_form_eV": 4.26}], "neighbours_of_the_moving_ion": {"at_the_limiting_saddle": "4 O at 1.99 to 2.28 Å", "nearest_other_atom_there": "O at 2.44 Å", "nearest_O_there_had_they_not_moved": "1.52 to 2.67 Å", "nearest_O_when_it_is_on_its_lattice_site": "8 at 2.25 to 2.43 Å"}, "size_correction_in_the_barrier_eV": 0.42, "by_the_learned_potential_alone": {"barrier_in_all_three_directions_eV": 3.43, "energies_along_the_limiting_hop_without_size_correction_eV": [0.07, 0.14, 0.91, 2.23, 3.01, 2.42, 1.48, 0.35, 0.19], "limiting_hop_bows_by_Å": 0.6}}, "ground_state": {"method": "r²SCAN+U", "program": "dft", "energy_above_hull_meV_per_atom": 0, "magnetic_order": "antiferromagnetic"}, "notes_on_the_results": {"notes": ["Those differ slightly, which adds to the error of any difference between the runs, and can by itself fail a check.", "The supercell has 96 atoms and repeats every 10.1 Å, with the crystal's lattice held. The vacancy is made by removing Lu³⁺, against a uniform background charge, so no polaron goes with it. A real vacancy may take a lower charge than that.", "The supercell's net moment is 0.0 μB with the vacancy at rest, and 0.0 at the saddle. Each was started from one pattern of spins, and other states of the spins or orbitals, which weren't searched, could shift the barrier.", "On the potential's vacancy and saddle, r²SCAN+U found forces of 1.11 eV/Å (rms). Relaxing them in r²SCAN+U moved atoms by up to 0.28 Å. That took 4 steps for the vacancy and 5 steps for the saddle.", "Of 4 candidate hops, the potential has a finished band for each. With no correction for the cell's size, it has the limiting hop's top at 3.01 eV. The lowest hops that this calculation left to the potential are one of 5.03 Å along c, with its top at 2.84 eV; one of 5.19 Å along [101], at 4.38 eV.", "The easiest path, which crosses the crystal along [101], takes 3.21 eV, by a calculation that rests partly on structures which only the potential relaxed.", "The potential's own barrier is rough, as any over 3 eV is, since a potential learns few cells that are so squeezed. PET-OMat learned the oxides and fluorides of Mo with a Hubbard U. PET-OMat takes no spins as input, and learned mostly from parallel ones.", "In the supercell the potential has 2.88 eV for the saddle that limits its own easiest path, and on the same structures, with no atom moved, a second potential, MACE-MPA-0, has 2.77 eV.", "The remaining notes are on the crystal's structure and ground state.", "A U works against bonds between atoms of Mo or W, and favours moments in their place. In this crystal, atoms of Mo or W have moments, and their polyhedra share edges or faces. Not all such neighbours really bond. But if these do, their moments, their couplings and the gap may be false, and a form with shorter bonds may be more stable. An oxide may also seem much more stable than it is: of 36 with such moments, the U lowered the energy above the hull in 28, and by over 100 meV per atom in 11."]}, "run_times": {"this_property": ["The learned potential PET-OMat, relaxations and nudged elastic bands for a vacancy's hops, then single points of the smaller cell in MACE-MPA-0 (95 atoms, at least 4 paths, minima and saddles relaxed again with 191 atoms): 63 min on 16 vCPUs (AMD EPYC).", "The learned potential PET-OMat, finite-difference Hessian to precondition DFT's steps, 3 runs (95 atoms): 1.9 to 2.2 min each on 4 vCPUs (AMD EPYC), summing to 6.0 min.", "r²SCAN+U single point, 4 runs (95 atoms, 1 k-point, spin-polarised, charged cell): 2.5 to 11 min each on 16 vCPUs (AMD EPYC), summing to 26 min.", "r²SCAN+U single point, 15 runs (95 atoms, 1 k-point, spin-polarised, charged cell): 29 to 43 s each on 16 vCPUs (AMD EPYC), summing to 8.9 min.", "Together these used 26 vCPU-hours."]}}